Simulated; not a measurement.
{"formula": "Ba3YFe2O9", "space_group": "P3m1", "property": "relaxed structure and formation energy", "method": {"name": "r²SCAN+U (U = 2.5 eV on Fe)", "program": "dft", "known_error": "On oxides and halides with a U in our tests, it missed measured formation enthalpies by 0.03 eV per atom and volumes by 1% on average. Its competing phases and elements may have used any of our builds. Put on one zero, their energies agreed within 0.13 meV per atom in nine of ten, but about one magnetic run in fifty ended in another state."}, "notes": ["A learned potential took the relaxation's first steps, and DFT finished it. No distortion of lower symmetry was looked for, except any that an order of spins or orbitals brings, so the crystal may be unstable against one.", "The hull is built from a list of measured and predicted phases of these elements, in the same method. Most of those were relaxed by a learned potential and then loosely by DFT, which in a few left the potential's cell as it was.", "The energies of the metals with a U, and of O₂, F₂ and Cl₂, each have a shift that is fitted to measured formation enthalpies.", "A label such as Ba1 counts that element's sites, in the structure's order.", "The formation energy is relative to bcc Ba, hcp Y (ferromagnetic in r²SCAN, unlike the real metal; the moments lower that metal by about 40 meV per Y atom), Fe's fitted energy and O₂'s fitted energy.", "In our tests on oxides, the gap in r²SCAN with a U missed measured ones by 0.5 eV on average, and was about as often too wide as too narrow.", "r²SCAN+U can choose the wrong magnetic order, or give one to a crystal that really has none."], "caution": "Some of these results are doubtful; see the notes after them.", "values": {"formation_energy_eV_per_atom": -2.546, "energy_above_hull_meV_per_atom": 8, "band_gap_eV": 0.5, "gap_is_direct": false, "least_direct_gap_eV": 0.57, "density_g_per_cm3": 5.96, "volume_Å3_per_atom": 14.06, "magnetic_order": "ferrimagnetic", "kind_of_order_is_decided_in_this_method": false, "net_moment_μB_per_formula_unit": 4.0, "dimensions_of_bonding": 3, "is_polar": true, "nearest_neighbours_Å": {"Fe–O": 1.81, "Y–O": 2.14, "Ba–O": 2.76}, "neighbours": {"Ba1, Ba3 and Ba5": "12 O at 2.76 to 3.14 Å", "Ba2": "12 O (3 at 2.88, 3 at 2.89 and 6 at 2.92 Å) [BaO₁₂ anticuboctahedron]", "Ba4": "12 O (6 at 2.92, 3 at 2.94 and 3 at 3.25 Å) [BaO₁₂ cuboctahedron]", "Ba6": "12 O (6 at 2.92, 3 at 2.98 and 3 at 3.06 Å) [BaO₁₂ cuboctahedron]", "Y1 and Y2": "6 O at 2.14 to 2.27 Å [YO₆ octahedron]", "Fe1, Fe2 and Fe3": "6 O at 1.81 to 1.95 Å [FeO₆ octahedron, angles 79 to 95°]", "Fe4": "6 O (3 at 1.91 and 3 at 2.12 Å) [FeO₆ octahedron, uneven bonds, angles 74 to 95°]", "O1, O2, O5 and O6": "1 Fe at 1.81 to 1.91 Å, 1 Y at 2.14 to 2.27 Å and 4 Ba at 2.88 to 3.25 Å", "O3": "2 Fe at 1.92 and 1.95 Å (84° apart) and 4 Ba (2 at 2.92, 1 at 2.98 and 1 at 3.06 Å)", "O4": "2 Fe at 1.87 and 2.12 Å (84° apart) and 4 Ba (1 at 2.76, 2 at 2.92 and 1 at 2.94 Å)"}, "shortest_distances_of_other_pairs_Å": {"Fe–Fe": 2.6, "Ba–Fe": 3.44, "Ba–Y": 3.57, "Ba–Ba": 3.96}, "lowest_mixture_of_other_formulas": [{"formula": "BaYFeO4", "space_group": "Pnma", "share_of_atoms": 0.467, "formation_energy_eV_per_atom": -2.96, "structure_is_from": "the Materials Project"}, {"formula": "BaFeO3", "space_group": "R3m", "share_of_atoms": 0.333, "formation_energy_eV_per_atom": -2.208}, {"formula": "BaO2", "space_group": "I4/mmm", "share_of_atoms": 0.2, "formation_energy_eV_per_atom": -2.186, "structure_is_from": "the Materials Project"}], "energy_above_that_mixture_meV_per_atom": 8}, "structure": {"cell": {"a": 5.823, "c": 14.363}, "sites": [["Ba", "1a", 0, 0, 0], ["Ba", "1a", 0, 0, 0.4993], ["Ba", "1b", "1/3", "2/3", 0.1521], ["Ba", "1b", "1/3", "2/3", 0.8541], ["Ba", "1c", "2/3", "1/3", 0.3392], ["Ba", "1c", "2/3", "1/3", 0.6631], ["Y", "1a", 0, 0, 0.2484], ["Y", "1a", 0, 0, 0.7503], ["Fe", "1b", "1/3", "2/3", 0.4088], ["Fe", "1b", "1/3", "2/3", 0.5896], ["Fe", "1c", "2/3", "1/3", 0.0915], ["Fe", "1c", "2/3", "1/3", 0.9061], ["O", "3d", 0.1799, 0.8201, 0.3427], ["O", "3d", 0.1803, 0.8197, 0.6552], ["O", "3d", 0.4757, 0.5243, 0.4979], ["O", "3d", 0.52, 0.48, 0.0117], ["O", "3d", 0.8195, 0.1805, 0.1662], ["O", "3d", 0.8279, 0.1721, 0.8368]], "relaxed_in": "r²SCAN+U (U = 2.5 eV on Fe)", "before_relaxation": {"source": "a guess, made by putting other elements into another crystal's structure, and relaxing or resizing it with learned potentials", "space_group": "P6_3/mmc", "cell": {"a": 5.776, "c": 14.146}, "sites": [["Ba", "2b", 0, 0, 0.25], ["Ba", "4f", "1/3", "2/3", 0.0972], ["Y", "2a", 0, 0, 0], ["Fe", "4f", "1/3", "2/3", 0.6594], ["O", "6h", 0.5235, 0.047, 0.25], ["O", "12k", 0.1798, 0.3596, 0.5903]]}}, "notes_on_the_results": {"notes": ["The crystal's relaxation began in space group P6_3/mmc with 30 atoms in the primitive cell, and didn't keep that symmetry.", "Through their 12 O, Ba1 and Ba2 each share faces with 6 Ba, 2 Y and 6 Fe, and corners with 12 Ba. Through their 12 O, Ba3 to Ba6 each share faces with 7 Ba, 3 Y and 4 Fe, and corners with 9 Ba and 3 Fe. Through its 6 O, each Y shares faces with 8 Ba, and corners with 6 Fe. Through its 6 O, each Fe shares faces with 7 Ba and 1 Fe, and corners with 3 Ba and 3 Y.", "Another structure of this formula, one built by analogy with a form of Ba₃YRu₂O₉, in space group Cmc2_1, lies 6 meV per atom below the crystal. That structure has a formation energy of −2.552 eV per atom and 14.0 Å³ per atom, and is listed with 30 atoms in its primitive cell. On its own mesh of k-points, that structure's gap is 0.8 eV in r²SCAN+U (a full calculation may find another magnetic order, and a gap that differs by about 1 eV).", "The magnetic order is undecided, since the states that were compared may fill their orbitals differently.", "Against the structure on which the magnetic orders were first compared, the lowest one's relaxation shifts atoms by up to 0.15 Å.", "Occupations of the d shells' natural orbitals, out of 1 for each spin, with U = 2.5 eV on Fe: Fe4, majority 1.00 × 3, 0.98 × 2 and minority 0.27 × 2, 0.12, 0.11 × 2; Fe2, majority 1.00, 0.99 × 2, 0.71 × 2 and minority 0.41 × 2, 0.21 × 3; Fe1, majority 1.00, 0.99 × 2, 0.68 × 2 and minority 0.43 × 2, 0.23, 0.22 × 2; Fe3, majority 0.99 × 3, 0.69 × 2 and minority 0.43 × 2, 0.23 × 2, 0.19.", "The band gap is indirect, from a point near k = (0.17, 0.17, 0) to L. Both edges of the gap belong to the majority spin. The least direct gap within one spin lies at K. Here k is in the reciprocal axes of the conventional cell."]}, "run_times": {"relaxation_and_ground_state": ["The learned potential PET-OMat, first guess at the structure, which DFT may not use (30 atoms): 10 s on 4 vCPUs (AMD EPYC).", "r²SCAN+U single point, 14 runs (30 atoms): from 18 s (108 k-points, light settings) to 1.9 min (32 k-points, spin-polarised) on 4 vCPUs (AMD EPYC), summing to 18 min.", "r²SCAN+U single point, 19 runs (spin-polarised): from 15 s (30 atoms, 50 k-points, light settings) to 62 s (60 atoms, 54 k-points, light settings) on 16 vCPUs (AMD EPYC), summing to 12 min.", "r²SCAN+U search for the lowest filling of the orbitals, 2 runs (30 atoms, 9 k-points, spin-polarised, light settings): 12 to 20 min each on 4 vCPUs (AMD EPYC).", "r²SCAN+U relaxation, 4 runs (spin-polarised): from 31 s (30 atoms, 147 k-points, 6 steps) to 3.8 min (30 atoms, 147 k-points, 21 steps) on 16 vCPUs (AMD EPYC), summing to 7.5 min.", "r²SCAN+U single point (30 atoms, 32 k-points, spin-polarised): 63 s on 4 vCPUs (AMD EPYC).", "r²SCAN+U single point (30 atoms, 108 k-points, spin-polarised, light settings): 42 s on 16 vCPUs (AMD EPYC).", "r²SCAN+U single point with band energies, 3 runs (30 atoms, 144 k-points, spin-polarised): from 51 s (bands at 15 k-points) to 78 s (bands at 52 k-points) on 16 vCPUs (AMD EPYC), summing to 3.3 min.", "Together these used 9.6 vCPU-hours."]}}